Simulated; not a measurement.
{"material": "amorphous B₆₈C₃₂ at 1.972 g/cm³", "nominal_atomic_percent": {"B": 68.0, "C": 32.0}, "how_its_cells_were_made": "Learned potentials (NEPs) cooled 6 melts of about 100 atoms (starting temperature 2600 to 3000 K) at 6.2 to 25 K/ps, at the stated density. Of several coolings of each, the amorphous one of lowest energy was annealed by the learned potential PET-MAD. The amorphous ones were 6 from NEP89. VASP, in r²SCAN+rVV10 without spin, then relaxed each glass's atoms at 0 K. Springs hindered gas molecules from forming while it was hot. The density is an input. So fast a quench leaves far more dangling bonds than a real film has, and the composition may really crystallise or unmix.", "cell": "Number 1 of 6. One cell's values scatter about the glass's.", "atoms_in_the_cell": {"B": 68, "C": 32}, "structure": {"method": "A learned potential's quench, last relaxed in r²SCAN+rVV10 by our DFT code.", "cubic_cell_side_angstrom": 9.805, "positions_angstrom": {"B": [[1.42, 6.78, 5.0], [8.46, 0.5, 8.53], [9.4, 0.33, 1.55], [6.33, 6.45, 8.75], [8.68, 4.28, 2.1], [3.18, 5.42, 8.89], [9.53, 9.64, 5.93], [8.86, 1.82, 0.76], [0.35, 6.93, 7.66], [0.64, 8.04, 8.96], [1.11, 0.35, 6.95], [6.77, 2.46, 9.05], [3.58, 0.52, 6.32], [0.47, 6.31, 9.29], [0.97, 0.88, 0.47], [7.4, 6.24, 4.36], [6.65, 4.83, 8.19], [2.2, 3.02, 6.74], [2.06, 1.22, 4.74], [3.59, 7.74, 5.18], [2.94, 5.54, 7.24], [5.26, 0.15, 0.63], [1.9, 5.73, 0.25], [8.11, 9.6, 6.97], [1.79, 0.93, 3.21], [8.68, 4.49, 3.65], [6.98, 8.78, 5.15], [0.14, 0.44, 3.19], [8.31, 4.37, 0.24], [1.38, 8.48, 7.42], [5.62, 4.85, 9.6], [1.46, 9.2, 4.24], [4.96, 6.47, 3.56], [9.23, 9.05, 9.49], [9.35, 1.12, 7.11], [3.73, 9.7, 9.29], [8.24, 7.88, 6.44], [8.8, 5.19, 6.42], [6.41, 9.69, 6.28], [2.11, 2.63, 0.65], [4.64, 0.76, 8.27], [3.27, 6.86, 0.05], [2.48, 1.02, 1.54], [5.51, 2.2, 7.84], [0.41, 0.59, 8.64], [3.84, 6.91, 8.14], [4.14, 1.66, 9.55], [5.23, 8.58, 6.99], [9.77, 7.22, 2.41], [7.09, 4.06, 5.82], [1.25, 9.6, 1.89], [0.39, 6.34, 3.83], [5.39, 6.14, 6.44], [8.23, 7.68, 1.77], [5.82, 6.42, 0.77], [8.51, 5.95, 1.42], [6.67, 1.56, 6.61], [7.0, 0.12, 0.52], [1.65, 7.45, 0.39], [4.88, 3.64, 7.1], [1.44, 5.36, 8.02], [2.56, 7.55, 2.82], [1.74, 6.66, 6.63], [9.12, 7.86, 3.99], [5.14, 0.96, 6.72], [0.26, 5.39, 2.48], [2.71, 8.33, 8.92], [3.67, 5.18, 5.58]], "C": [[2.85, 7.93, 7.26], [8.61, 6.6, 7.27], [4.37, 6.79, 1.16], [8.8, 5.86, 9.62], [4.12, 4.27, 9.37], [9.72, 9.26, 4.42], [1.05, 3.93, 7.37], [3.91, 0.6, 0.96], [6.47, 6.36, 3.15], [7.8, 7.62, 4.89], [0.94, 3.57, 0.94], [7.62, 2.63, 6.14], [3.45, 4.01, 6.45], [2.35, 7.93, 4.32], [8.1, 4.97, 4.98], [6.95, 6.61, 1.84], [8.93, 2.56, 6.56], [7.65, 1.37, 9.64], [1.38, 7.96, 1.87], [3.52, 3.04, 9.78], [9.32, 3.29, 0.95], [8.24, 9.0, 0.94], [6.03, 4.72, 6.72], [4.46, 6.39, 5.1], [3.79, 8.73, 6.37], [5.38, 7.17, 7.68], [9.58, 3.85, 6.84], [7.88, 6.34, 8.6], [2.25, 1.42, 6.25], [1.29, 4.87, 1.37], [3.96, 6.93, 2.48], [6.92, 3.92, 9.45]]}}, "density": {"method": "It's an input.", "g_per_cm3": 1.97}, "pressure": {"method": "The static pressure at that density, in r²SCAN+rVV10 by our DFT code.", "known_error": "It was within 1.5 GPa of VASP's in 19 films. It depends on the quench, and isn't a prediction of a deposited film's stress.", "gpa": -3.1}, "thermal_conductivity": {"method": "Calculated by the harmonic theory of Allen and Feldman, in r²SCAN+rVV10 without spin, by our plane-wave PAW DFT code. That relaxed the cell's atoms again at its volume, to 0.003 eV/Å, and found its force constants by perturbation theory, at 500 eV and the k-point (¼, ¼, ¼). They were interpolated to 4×4×4 wavevectors. The long-ranged forces of the Born charges are left out in this cell, where the filled and empty levels at that k-point, which may be a defect's, lie within 0.5 eV, and the levels there are smeared by 0.05 eV. A mode's diffusivity sums its couplings to the others by the heat flux, and we gave that sum's delta function a Gaussian's standard deviation of 2.1 meV, which is four spacings of the lower half of the modes. The modes have Bose–Einstein statistics, and the structure is frozen at every temperature. Anharmonicity, the long free paths of sound waves, any electrons' heat and a film's interfaces are left out.", "known_error": "It failed its check, and can read far too low. For 17 films of silicon nitride, silicon and carbon at room temperature, it gave a median 0.7 of the measured value, and 0.4 to 1.0 for eight in ten. It told them apart no better than one constant does. Hydrogenated silicon came out at a third of the measured value, and a bulk diamond-like carbon at under a tenth. Three carbon films read 0.8 to 1.5 at room temperature, and 0.4 to 0.9 at 100 K.", "cautions": ["Some of these results are doubtful; see the notes after them."], "at_300_k_w_per_m_k": 1.45, "along_x_y_and_z_at_300_k_w_per_m_k": [1.59, 1.45, 1.31], "by_temperature_w_per_m_k": {"100 K": 0.421, "150 K": 0.741, "200 K": 1.03, "250 K": 1.27, "300 K": 1.45, "400 K": 1.71, "500 K": 1.86, "600 K": 1.96}, "notes_on_the_results": {"cautions": ["In this cell, halving or doubling the Gaussian changes the value at 100 K by 18%."]}}, "run_times": ["r²SCAN+rVV10 relaxation, perturbation theory and Allen–Feldman sums in our DFT code (100 atoms): 321 s on 16 vCPUs (AMD EPYC)."]}